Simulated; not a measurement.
{"formula": "InGa2Cl7", "space_group": "Pna2_1", "property": "band gap under pressure", "method": {"name": "r²SCAN+rVV10, from cells of slightly less and more volume with the shape and atoms relaxed, at 0 K", "program": "dft", "known_error": "In our tests of r²SCAN on nine mostly stiff crystals without moments, the gap's dE/d ln V was on average 1.0 eV from the measured one and its dE/dP 7 meV per GPa, though a soft crystal's error per GPa can be many times that."}, "notes": ["The remaining notes are on the crystal's structure and ground state.", "The gap of a halide in r²SCAN+rVV10 is typically 25 to 35% too narrow, by our tests."], "values": {"gap_slope_with_pressure_meV_per_GPa": -221, "gap_slope_with_log_volume_eV": 3.04, "least_direct_gap_slope_with_log_volume_eV": 3.12, "hydrostatic_bulk_modulus_GPa": 13.7}, "structure": {"cell": {"a": 11.675, "b": 8.744, "c": 10.622}, "sites": [["In", "4a", 0.1127, 0.1311, 0], ["Ga", "4a", 0.1108, 0.621, 0.1334], ["Ga", "4a", 0.1769, 0.0725, 0.3758], ["Cl", "4a", 0.0036, 0.8083, 0.1933], ["Cl", "4a", 0.0151, 0.171, 0.3217], ["Cl", "4a", 0.0242, 0.4652, 0.0072], ["Cl", "4a", 0.1616, 0.8674, 0.4906], ["Cl", "4a", 0.2089, 0.5114, 0.2787], ["Cl", "4a", 0.2044, 0.5497, 0.7221], ["Cl", "4a", 0.2441, 0.7492, 0.0107]], "relaxed_in": "r²SCAN+rVV10", "starting_structure": "a calculated one from the Materials Project"}, "ground_state": {"method": "r²SCAN+rVV10", "program": "dft", "energy_above_hull_meV_per_atom": 0, "band_gap_eV": 3.9, "magnetic_order": "none"}, "notes_on_the_results": {"notes": ["With 2% less and more volume (steps of 0.02 in ln V), and the shape and atoms relaxed, the pressure changes by +0.29 and −0.26 GPa, which is a bulk modulus of 13.7 GPa. Each 1% of volume changes a by 0.39%, b by 0.37% and c by 0.24%.", "The r²SCAN+rVV10 gap changes by −61 meV when squeezed and by +60 meV when stretched, so dE/d ln V is 3.04 eV and dE/dP is −221.1 meV per GPa.", "The least direct gap changes by −63 meV when squeezed and by +62 meV when stretched, so its dE/d ln V is 3.12 eV and its dE/dP is −226.9 meV per GPa."]}, "run_times": {"this_property": ["r²SCAN+rVV10 relaxation in a fixed cell, 8 runs (40 atoms, 54 k-points): from 39 s (3 steps) to 4.2 min (6 steps) on 16 vCPUs, summing to 18 min.", "r²SCAN+rVV10 single point with band energies, 3 runs (40 atoms, 12 k-points, bands at 21 k-points): 38 to 41 s each on 16 vCPUs (Intel Xeon), summing to 2.0 min.", "Together these used 5.4 vCPU-hours."]}}